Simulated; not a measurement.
{"formula": "CdSe", "space_group": "P6_3mc", "property": "a dopant's or impurity's charge states, levels and formation energy", "of": {"defect": "interstitial Pd"}, "series": ["Guests between the atoms in CdSe (P6_3mc)", "Pd between the atoms in different crystals"], "results": {"r²SCAN+rVV10": {"method": {"name": "r²SCAN+rVV10 supercell at one k-point, searched from several starting structures in PBEsol, corrected for its size, and set against HSE06's band edges, with the energies of the states that are stable or nearly so from a larger supercell of 96 atoms at four k-points", "program": "VASP 6.6.1 for the supercells and the alignment of the band edges, and our DFT code for the host's permittivities, gap in HSE06 and competing phases, with our own scripts for the search, the relaxations and the size correction", "known_error": "As it's run here, against 10 measured levels of interstitials (all in Si or Ge), this method was 0.08 eV off on average, or 7% of the gap (18% at worst), where guessing mid-gap is 27% off. Any that it didn't find in the gap (2) count as at its edge. That passed our mark. As it's run here, against 33 measured levels of 4d and 5d metals on a site (21 in Si or Ge), this method was 0.18 eV off on average, or 14% of the gap (35% at worst), and mostly too high, where guessing mid-gap is 26% off. Any that it didn't find in the gap (5) count as at its edge. That passed our mark. The tests of the method as it's run here weren't blind: the calculation, and our rules for which values count, were refined after results on those cases had been seen, though nothing was fitted to them. Formation energies were checked only for 8 interstitial 3d metals in Si, and were 0.43 eV (16%) from measured ones on average, and mostly too low.", "formation_energies": "They are VASP's, all lowered by 0.07 eV, which is our DFT code's difference from it on single points at a charge of 0, each with its own elements. That is because VASP's PAW files here are lighter."}, "values": {"host_band_gap_in_HSE06_eV": 1.58, "stable_charges": [2, 1, 0], "further_charges_may_be_stable": true, "transition_levels": [{"charges": "+2/+1", "above_valence_band_eV": 0.05, "below_conduction_band_eV": 1.53}, {"charges": "+1/0", "above_valence_band_eV": 0.56, "below_conduction_band_eV": 1.03}], "formation_energy_with_fermi_level_at_valence_band_top_eV": {"+3": 1.09, "+2": 0.68, "+1": 0.72, "0": 1.28}, "formation_energy_with_fermi_level_in_mid_gap_eV": 1.28, "growth_for_these_energies": {"favours_the_defect": "most", "chemical_potentials_from_elements_at_0_K_eV": {"Pd": -0.16}, "in_equilibrium_with": ["solid Pd₅CdSe from the Materials Project"]}, "unpaired_electrons": {"+2": 2, "+1": 1, "0": 0}, "capture_of_a_carrier": {"check_of_the_relaxation_energy": {"method": "r²SCAN+rVV10 in VASP, on its own structures, corrected for each cell's size", "in_the_first_supercell_at_one_k_point_eV": 0.27, "in_96_atoms_with_four_k_points_eV": 0.28}, "charge_before": 1, "captures": "electron", "zero_phonon_line_eV": 1.03, "relaxation_energy_eV": 0.27, "mean_phonon_energy_meV": 17, "huang_rhys_factor": 15.6, "classical_barrier_to_nonradiative_capture_eV": 0.52, "emission_peak_if_radiative_eV": 0.76, "emission_width_at_300_K_eV": 0.28}}, "bader_charges": {"method": "Bader's partition of r²SCAN+rVV10's density in our DFT code, on VASP's structures and spins, in units of e. They are usually much smaller than formal charges.", "by_the_cell's_charge": {"+2": {"guest": 0.37, "nearest_neighbours": [{"element": "Cd", "count": 3, "mean_charge": 0.83, "in_the_perfect_crystal": 0.82}, {"element": "Se", "count": 6, "mean_charge": -0.75, "in_the_perfect_crystal": -0.82}]}, "+1": {"guest": 0.0, "nearest_neighbours": [{"element": "Cd", "count": 3, "mean_charge": 0.81, "in_the_perfect_crystal": 0.82}, {"element": "Se", "count": 3, "mean_charge": -0.71, "in_the_perfect_crystal": -0.82}]}, "0": {"guest": -0.19, "nearest_neighbours": [{"element": "Cd", "count": 3, "mean_charge": 0.81, "in_the_perfect_crystal": 0.82}, {"element": "Se", "count": 3, "mean_charge": -0.77, "in_the_perfect_crystal": -0.82}]}}}, "second_code": {"method": "Our DFT code repeated the stable states in r²SCAN+rVV10 as single points on VASP's structures and spins, with its own PAW files and its own energies of the elements. It then searched each for a lower electronic state, with the spin free and the atoms held. The structures, the band edges, any change in a larger supercell and any hydrogen-like estimate are taken from the first calculation, so those aren't checked.", "levels_above_valence_band": {"(+2/+1)": {"VASP_eV": 0.05, "dft_eV": 0.05, "difference_as_percent_of_the_gap": -0.3}, "(+1/0)": {"VASP_eV": 0.56, "dft_eV": 0.55, "difference_as_percent_of_the_gap": -0.2}}, "formation_energy_from_the_elements_in_mid_gap": {"VASP_eV": 1.19, "dft_eV": 1.12, "difference_as_percent": -5.5}, "search_by_charge": {"+2": "It found no state more than 0.05 eV lower.", "+1": "It found no state more than 0.05 eV lower.", "0": "It found no state more than 0.05 eV lower."}}, "g0w0": {"method": "Our DFT code ran G₀W₀ from r²SCAN, without spin–orbit coupling, on the host's own cell, with a k-mesh of 4×4×3, and on the defect's closed shells, with the supercell's 48 sites and one k-point. A closed shell's quasiparticle gives the level with the atoms held, and our own code corrects that for the cell's size, taking its charge as a point. VASP's energy of the relaxation that follows is added where an electron leaves, and subtracted where one arrives. A level that takes several electrons at once is the mean of its steps. These levels weren't converged in the cell's size or checked against measurements, and a d or f level can depend strongly on the functional from which G₀W₀ starts.", "host's_gap_eV": 1.81, "levels": {"(+1/0)": {"r²SCAN+rVV10's_level_as_percent_of_HSE06's_gap": 35, "G₀W₀'s_level_above_its_valence_band_eV": 0.73, "as_percent_of_its_gap": 40, "steps": [{"from_charge": 0, "to_charge": 1, "G₀W₀'s_level_with_the_atoms_held_eV": 0.54, "r²SCAN+rVV10's_relaxation_energy_eV": 0.24, "change_in_a_larger_supercell_eV": -0.05}]}}}}, "HSE06": {"method": {"name": "HSE06 supercell at one k-point, with the atoms relaxed from where r²SCAN+rVV10 left them after a search in PBEsol, and corrected for its size, with r²SCAN+rVV10's changes of energy in a larger supercell of 96 atoms at four k-points", "program": "Our DFT code, after the semilocal runs in VASP 6.6.1, with our own scripts for the search, the relaxations and the size correction", "known_error": "As it's run here, against 9 measured levels of interstitials (all in Si or Ge), this method was 0.13 eV off on average, or 12% of the gap (28% at worst), where guessing mid-gap is 26% off. Any that it didn't find in the gap (2) count as at its edge. That missed our pass mark, since it lacked over a fifth of the levels. It gave no value for 1 more. As it's run here, against 33 measured levels of 4d and 5d metals on a site (21 in Si or Ge), this method was 0.12 eV off on average, or 10% of the gap (32% at worst), and mostly too high, where guessing mid-gap is 26% off. Any that it didn't find in the gap (6) count as at its edge. That passed our mark. The tests of the method as it's run here weren't blind: the calculation, and our rules for which values count, were refined after results on those cases had been seen, though nothing was fitted to them."}, "values": {"host_band_gap_eV": 1.58, "stable_charges": [1, 0], "further_charges_may_be_stable": true, "transition_levels": [{"charges": "+1/0", "above_valence_band_eV": 0.56, "below_conduction_band_eV": 1.02}], "capture_of_a_carrier": {"check_of_the_relaxation_energy": {"method": "r²SCAN+rVV10 in VASP, on its own structures, corrected for each cell's size", "in_the_first_supercell_at_one_k_point_eV": 0.27, "in_96_atoms_with_four_k_points_eV": 0.28}, "charge_before": 1, "captures": "electron", "zero_phonon_line_eV": 1.02, "relaxation_energy_eV": 0.31, "mean_phonon_energy_meV": 19, "huang_rhys_factor": 16.6, "classical_barrier_to_nonradiative_capture_eV": 0.4, "emission_peak_if_radiative_eV": 0.71, "emission_width_at_300_K_eV": 0.31}}}, "DD-RSH-CAM": {"method": {"name": "DD-RSH-CAM supercell at one k-point, with the atoms relaxed from where r²SCAN+rVV10 left them after a search in PBEsol, and corrected for its size, with r²SCAN+rVV10's changes of energy in a larger supercell of 96 atoms at four k-points", "program": "Our DFT code, after the semilocal runs in VASP 6.6.1, with our own scripts for the search, the relaxations and the size correction", "known_error": "As it's run here, against 9 measured levels of interstitials (all in Si or Ge), this method was 0.23 eV off on average, or 20% of the gap (54% at worst), and mostly too high, where guessing mid-gap is 26% off. Any that it didn't find in the gap (2) count as at its edge. That missed our pass mark, since it lacked over a fifth of the levels. It gave no value for 1 more. As it's run here, against 31 measured levels of 4d and 5d metals on a site (21 in Si or Ge), this method was 0.17 eV off on average, or 13% of the gap (32% at worst), and mostly too high, where guessing mid-gap is 25% off. Any that it didn't find in the gap (6) count as at its edge. That passed our mark. It gave no value for 2 more. The tests of the method as it's run here weren't blind: the calculation, and our rules for which values count, were refined after results on those cases had been seen, though nothing was fitted to them."}, "values": {"host_band_gap_eV": 2.1, "stable_charges": [2, 1, 0], "further_charges_may_be_stable": true, "transition_levels": [{"charges": "+2/+1", "above_valence_band_eV": 0.28, "below_conduction_band_eV": 1.82}, {"charges": "+1/0", "above_valence_band_eV": 0.9, "below_conduction_band_eV": 1.2}], "capture_of_a_carrier": {"check_of_the_relaxation_energy": {"method": "r²SCAN+rVV10 in VASP, on its own structures, corrected for each cell's size", "in_the_first_supercell_at_one_k_point_eV": 0.27, "in_96_atoms_with_four_k_points_eV": 0.28}, "charge_before": 1, "captures": "electron", "zero_phonon_line_eV": 1.2, "relaxation_energy_eV": 0.35, "mean_phonon_energy_meV": 18, "huang_rhys_factor": 19.4, "classical_barrier_to_nonradiative_capture_eV": 0.51, "emission_peak_if_radiative_eV": 0.85, "emission_width_at_300_K_eV": 0.32}}}}, "agreement": "The functionals r²SCAN+rVV10, HSE06 and DD-RSH-CAM agree that this defect can turn positive (a donor level), but not on its charges: in r²SCAN+rVV10 and DD-RSH-CAM it is stable at a charge of +2, +1 and 0; in HSE06 at +1 and 0. A level counts here however deep it is, and needn't dope the crystal. Further charges may be stable in each. Of the levels that can be compared, (+2/+1) differs most: r²SCAN+rVV10 and DD-RSH-CAM put it 3% and 13% of the way up their gaps, and differ by 10% of the gap. These results aren't independent: the hybrids start from r²SCAN+rVV10's structures and spins, or from each other's, and try no other charge, and r²SCAN+rVV10 takes HSE06's band edges.", "formation_energy_from_the_elements_in_mid_gap": {"about": "The guest comes from its element at 0 K, and any atom that it replaces returns to its own, so no compound limits their chemical potentials. The Fermi level is in the middle of HSE06's gap, and each method has its own lowest charge there. The elements have r²SCAN's structures and magnetic orders in each method, but for weak moments and moves worth under 0.05 eV, and any change that r²SCAN found in a larger supercell is added in each. Unless it's noted otherwise, the r²SCAN and rev-vdW-DF2 values are VASP's, shifted by our DFT code's difference from it on single points in r²SCAN. The HSE06 value comes from the same code and supercells as its levels, with no dispersion forces. The rev-vdW-DF2 value comes from single points in VASP on r²SCAN's structures and spins, at each charge within 0.5 eV of the lowest in r²SCAN. HSE06's and rev-vdW-DF2's formation energies haven't been checked against measurements. HSE06's value rests on elemental Pd, and a hybrid is poorly suited to a metal with partly filled d bands.", "r²SCAN+rVV10": {"program": "VASP, shifted towards our DFT code", "charge": 0, "energy_eV": 1.12}, "HSE06": {"program": "our DFT code", "charge": 0, "energy_eV": 0.82, "by_charge_with_fermi_level_at_valence_band_top_eV": {"+1": 0.26, "0": 0.82}}, "rev-vdW-DF2": {"program": "VASP, shifted towards our DFT code", "charge": 0, "energy_eV": 1.15}, "agreement": {"on_the_sign": "they agree", "spread_eV": 0.33, "spread_as_percent_of_the_mean_size": 32}}, "explaining_quantities": {"about": "These are for the first supercell, and the charges that came out stable, except those whose energy is only an estimate. Each functional relaxes from the last one's structure, and stops once it's predicted to gain under 8 meV more (16 in r²SCAN, after its first step), so distances may be a few hundredths of an Å off its own minimum, or still the last one's. One k-point can split bonds that should be equal, by as much as 6% for a soft centre in a narrow gap, and so a splitting of that size doesn't show a real distortion. A guest's move off its site may be false too. Orbitals are Kohn–Sham ones at the supercell's one k-point, which misses the band edges, and count from that functional's own valence-band top with no correction for the cell's charge, so they aren't transition levels. The nearest atoms needn't all be bonded.", "host_band_edges_on_r²SCAN+rVV10's_structure_with_the_mean_potentials_aligned": {"r²SCAN+rVV10": {"valence_band_top_eV": 0.0, "conduction_band_bottom_eV": 1.07}, "HSE06": {"valence_band_top_eV": -0.29, "conduction_band_bottom_eV": 1.3}}, "host_static_permittivity_in_r²SCAN_principal_values": [9.4, 9.4, 9.9], "r²SCAN+rVV10": {"moments_and_shares": "within VASP's atomic spheres", "by_charge": {"+2": {"nearest_atoms_Å": {"Se": [2.75, 2.77, 2.8, 2.94, 2.99, 3.02], "Cd": [2.98, 2.99, 2.99]}, "largest_move_of_a_host_atom_Å": 0.32, "the_cell's_moment_μB": 2, "moment_on_the_guest_μB": 0.89, "highest_filled_orbital": {"eV": -0.23, "percent_on_the_guest": 10}, "lowest_empty_orbital": {"eV": 0.34, "percent_on_the_guest": 54}}, "+1": {"nearest_atoms_Å": {"Se": [2.52, 2.53, 2.56], "Cd": [2.78, 2.81, 2.83]}, "largest_move_of_a_host_atom_Å": 0.17, "the_cell's_moment_μB": 1, "moment_on_the_guest_μB": 0.41, "highest_filled_orbital": {"eV": 0.01, "percent_on_the_guest": 44}, "lowest_empty_orbital": {"eV": 0.45, "percent_on_the_guest": 50}}, "0": {"no_atom_moved_in_this_functional": true, "nearest_atoms_Å": {"Se": [2.57, 2.6, 2.68], "Cd": [2.72, 2.79, 2.81]}, "largest_move_of_a_host_atom_Å": 0.18, "the_cell's_moment_μB": 0, "highest_filled_orbital": {"eV": 0.51, "percent_on_the_guest": 57}, "lowest_empty_orbital": {"eV": 2.14, "percent_on_the_guest": 4}}}}, "HSE06": {"moments_and_shares": "Hirshfeld's and Voronoi's, in our DFT code", "by_charge": {"+1": {"nearest_atoms_Å": {"Se": [2.5, 2.52, 2.54], "Cd": [2.8, 2.83, 2.86]}, "largest_move_of_a_host_atom_Å": 0.19, "the_cell's_moment_μB": 1, "moment_on_the_guest_μB": 0.47, "highest_filled_orbital": {"eV": -0.12, "percent_on_the_guest": 22}, "lowest_empty_orbital": {"eV": 1.12, "percent_on_the_guest": 43}}, "0": {"nearest_atoms_Å": {"Se": [2.58, 2.61, 2.68], "Cd": [2.73, 2.8, 2.81]}, "largest_move_of_a_host_atom_Å": 0.18, "the_cell's_moment_μB": 0, "highest_filled_orbital": {"eV": 0.38, "percent_on_the_guest": 37}, "lowest_empty_orbital": {"eV": 2.66, "percent_on_the_guest": 3}}}}, "DD-RSH-CAM": {"moments_and_shares": "Hirshfeld's and Voronoi's, in our DFT code", "by_charge": {"+2": {"nearest_atoms_Å": {"Se": [2.75, 2.76, 2.77, 2.91, 2.95, 2.97], "Cd": [3.01, 3.02, 3.02]}, "largest_move_of_a_host_atom_Å": 0.36, "the_cell's_moment_μB": 2, "moment_on_the_guest_μB": 1.08, "highest_filled_orbital": {"eV": -0.28, "percent_on_the_guest": 1}, "lowest_empty_orbital": {"eV": 1.6, "percent_on_the_guest": 48}}, "+1": {"nearest_atoms_Å": {"Se": [2.51, 2.52, 2.54], "Cd": [2.82, 2.85, 2.88]}, "largest_move_of_a_host_atom_Å": 0.2, "the_cell's_moment_μB": 1, "moment_on_the_guest_μB": 0.61, "highest_filled_orbital": {"eV": -0.19, "percent_on_the_guest": 4}, "lowest_empty_orbital": {"eV": 1.97, "percent_on_the_guest": 50}}, "0": {"nearest_atoms_Å": {"Se": [2.58, 2.61, 2.68], "Cd": [2.73, 2.8, 2.82]}, "largest_move_of_a_host_atom_Å": 0.17, "the_cell's_moment_μB": 0, "highest_filled_orbital": {"eV": 0.3, "percent_on_the_guest": 32}, "lowest_empty_orbital": {"eV": 3.18, "percent_on_the_guest": 3}}}}}, "structure": {"host": {"relaxed_in": "r²SCAN+rVV10", "relaxed_by": "our DFT code", "cell": {"a": 4.316, "c": 7.043}, "sites": [["Cd", "2b", "1/3", "2/3", 0], ["Se", "2b", "1/3", "2/3", 0.3757]], "starting_structure": "a measured one from the Crystallography Open Database"}, "defect_in_r²SCAN+rVV10": {"supercell_vectors_Å": [[8.633, 0.0, -7.043], [-4.316, 7.476, -7.043], [4.316, 7.476, 7.043]], "the_16_nearest_atoms_from_the_guest_by_charge_Å": {"+2": [["Se", -1.97, -1.16, 1.53], ["Se", -0.01, 2.3, 1.55], ["Se", 2.01, -1.16, 1.55], ["Se", 2.03, 1.18, -1.76], ["Cd", -0.05, 2.76, -1.11], ["Cd", 2.4, -1.4, -1.1], ["Cd", -2.38, -1.42, -1.13], ["Se", -2.1, 1.17, -1.78], ["Se", 0.01, -2.42, -1.79], ["Cd", -2.25, 1.28, 2.61], ["Cd", 2.25, 1.3, 2.6], ["Cd", 0.02, -2.61, 2.61], ["Cd", 4.24, 2.47, -0.92], ["Cd", -4.32, 2.42, -0.91], ["Cd", 0.02, -4.97, -0.94], ["Cd", 2.09, 1.25, -4.45]], "+1": [["Se", -0.03, 2.52, 0.03], ["Se", 2.17, -1.31, 0.01], ["Se", -2.2, -1.31, -0.01], ["Cd", 2.26, 1.28, 0.99], ["Cd", -2.32, 1.22, 1.02], ["Cd", -0.06, -2.64, 1.02], ["Cd", -0.04, 2.43, -2.63], ["Cd", 2.11, -1.27, -2.65], ["Cd", -2.18, -1.28, -2.67], ["Se", 2.12, 1.21, -3.5], ["Se", -2.2, 1.21, -3.5], ["Se", -0.03, -2.53, -3.51], ["Se", 2.14, 1.21, 3.6], ["Se", -2.2, 1.22, 3.62], ["Se", -0.04, -2.55, 3.62], ["Se", 4.34, 2.49, 0.03]], "0": [["Se", -0.07, 2.55, 0.31], ["Se", 2.19, -1.37, 0.27], ["Se", -2.29, -1.35, 0.27], ["Cd", 2.12, 1.19, 1.22], ["Cd", -2.24, 1.2, 1.17], ["Cd", -0.05, -2.54, 1.19], ["Cd", -0.07, 2.34, -2.3], ["Cd", 2.01, -1.29, -2.35], ["Cd", -2.18, -1.29, -2.35], ["Se", 2.09, 1.18, -3.28], ["Se", -2.23, 1.18, -3.27], ["Se", -0.08, -2.58, -3.28], ["Se", 2.1, 1.18, 3.84], ["Se", -2.25, 1.17, 3.8], ["Se", -0.08, -2.57, 3.82], ["Se", 4.23, 2.42, 0.26]]}}}, "notes": {"on all the methods": ["Charges from +4 to 0 were calculated, in a supercell of 48 atoms whose images lie 11.1 Å apart. There, at one mean-value k-point, away from Γ, VASP relaxed 134 defect structures with PBEsol, and then, with r²SCAN+rVV10, the best at each charge that the defect held. A relaxation stops, often at its first step in the second functional, once it is predicted to gain under 4 meV more in the first or 8 meV in the second (16 after its first step), and that gain is counted. One that runs out of steps may have up to 50 meV left. The size correction (after Kumagai and Oba) uses a static permittivity of 9.4 to 10.0 by axis. Of the structures in PBEsol, 96 began from random places, at charges of +3, +2, +1 and 0, and one of these came to no usable end. An earlier best structure at each such charge was also relaxed further in PBEsol, towards a tolerance of 0.2 meV. Where PBEsol left other forms near the best there, the lowest few were relaxed in r²SCAN+rVV10 too. Last, nine in PBEsol began from the best structure of a nearby charge, which led to a lower state at a charge of +2. That stage, with its finds carried to nearby charges, lowered the first supercell's own state by 0.14 eV at +2. Since the first supercell's size can decide between close structures, four more of them, at charges of +1 and 0, were relaxed in r²SCAN+rVV10 in a larger one too. No clearly lower state came of that.", "Only its likeliest places and some random ones were calculated, so a lower one may have been missed.", "A guest that takes a host atom's site, and leaves that atom between the others, can count as this defect too, but the search often misses such forms. The values aren't compared with those of the two as separate defects, which may cost less.", "Only the nearest neighbours are listed, so longer bonds may be left out.", "Every value leaves out spin–orbit coupling, which in r²SCAN+rVV10 narrows the host's gap by 0.12 eV (11%).", "The host was relaxed with its symmetry kept. On a coarser k-mesh that both codes took, VASP's gap with the supercell's PAW files differs from our DFT code's in HSE06 by −0.005 eV (−0.3%), and in DD-RSH-CAM by +0.011 eV (+0.5%).", "DD-RSH-CAM's share of exact exchange comes from the electronic permittivity in r²SCAN, and wasn't made self-consistent. Fitted to the screening in the random-phase approximation on r²SCAN's bands, its inverse range is 1.19 Å⁻¹.", "The search can still miss a lower structure. In 91 settled defects of a random sample, twelve further random starting structures at each charge that they held lowered the least energy at some Fermi level by over 0.1 eV in 11, in r²SCAN's first supercell. The median of those falls was 0.4 eV (17% of the gap), and the largest 1.9 eV. Counting unstable charges too, 27 of 424 states fell by over 0.1 eV. This record's search had one more round than was tested there, and how often that still misses a structure wasn't measured.", "At a charge of +2, the search's last stage replaced its earlier state, for a gain of under 0.5 eV. That earlier state could still be the lower in a larger supercell or a hybrid.", "To scale any error here, 0.1 eV is 6.3% of this crystal's gap in HSE06. The tests and other runs of ours that the methods' notes cite mostly used earlier builds of the programs."], "on r²SCAN+rVV10": ["Aligned by the mean electrostatic potential, HSE06's valence-band top lies 0.29 eV below r²SCAN+rVV10's, and its conduction-band bottom 0.22 eV above r²SCAN+rVV10's, whose gap is 1.07 eV with the supercell's settings. Unless it is said below, a deep level stays put while those edges move, so its depth changes by that edge's shift.", "With r²SCAN+rVV10, VASP also relaxed the states that are stable or nearly so in a larger supercell, of 96 atoms whose images lie 14.1 Å apart, and corrected them likewise. That changed their energies by +0.05 eV at +2, +0.06 eV at +1 and +0.01 eV at 0. In that cell they and the perfect crystal were last relaxed with four k-points in place of one, which by itself changed their energies by up to 0.04 eV. The results include those changes, while the structures and the relaxation that follows a capture are the first cell's. Any other charge takes the change of the nearest one that was repeated. Counting from the valence-band top, the first cell alone gave (+2/+1) at 0.05 eV; (+1/0) at 0.61 eV.", "At a charge of +2, with two unpaired electrons and 55% of the atoms' spin on one Pd, it has 6 Se at 2.75 to 3.02 Å and 3 Cd at 2.99 Å. At a charge of +1, with one unpaired electron and 52% of the atoms' spin on one Pd, it has 3 Se at 2.52 to 2.56 Å and 3 Cd at 2.78 to 2.83 Å. At a charge of 0, it has 3 Se at 2.57 to 2.68 Å and 3 Cd at 2.72 to 2.81 Å.", "From its element at 0 K, whatever else that would form, it costs 0.16 eV less.", "At a charge of +1 the defect can capture an electron from the conduction-band bottom, which frees 1.03 eV. The atoms then move, by 4.9 amu^½ Å in mass-weighted distance, and give 0.27 eV to phonons, so the emission peaks at 0.76 eV. Of that relaxation, 0.09 eV is the correction for the cell's size, mostly for the ions' polarisation beyond it. The motion and its forces are only those within the cell. By the forces that set off that motion, the phonons' mean energy is 17 meV, and so the Huang–Rhys factor is 16. That makes the band 0.16 eV wide at half its height in the cold, and 0.28 eV at 300 K. The two states' parabolas cross 0.52 eV up, which is the classical barrier to capture without light. Any error in HSE06's gap passes into these energies. Stiff modes rule the phonons' mean energy, so the Huang–Rhys factor is a lower bound. This isn't the light of a transition within Pd's own d or f shells, which wasn't calculated. In our tests of an earlier version of this method in GaN, emission peaks were 0.15 to 0.9 eV too low, or 4 to 26% of its gap.", "Where Pd has a partly filled d or f shell, its levels are less sure, since r²SCAN misplaces such a shell. No run was made at a negative charge, since the search stops where PBEsol shows no level of the defect's own for more electrons, so such a state isn't ruled out. That near the valence-band top, and at so high a charge, (+2/+1) may not lie in the gap at all, given the error of the correction for the cell's size.", "With the Fermi level at the valence-band top, the formation energy is 1.72 eV at a charge of +4. By these runs that charge is never stable, and in a larger cell the defect may not keep it.", "At a charge of +3, where it isn't stable, the last carriers may be the band's own, which only so small a cell holds near the defect. The size correction reaches 1.7 eV in the first supercell, so the energy at a charge of +3 is less sure. The level (+2/+1) lies inside r²SCAN's own valence band, and would leave the gap if it moved with that edge to HSE06's.", "The chemical potentials rest on energies at 0 K in r²SCAN+rVV10, by our DFT code, of the elements, the host and any competing phases, each relaxed within its symmetry and searched for lower magnetic states in small cells. Those phases were picked from lists of known and predicted crystals by earlier calculations and learned potentials' estimates, so one may have been missed. Unmeasured cells that seem to be only the host with a little of the guest weren't counted."], "on HSE06": ["Our DFT code then relaxed the perfect cell and six of the defect's structures in HSE06, on the same lattice but without dispersion forces. The perfect cell's atoms hardly moved. The valence-band top and the gap of 1.58 eV are HSE06's by our DFT code for the crystal's own cell, whose atoms were relaxed likewise, but on a k-mesh and with its symmetry kept. That hardly changed the gap.", "At each structure's end our DFT code searched for a lower electronic state, with the net spin free. The atoms were held in that search, so it can miss a state that is lower only once they have moved. For the states that count it found none more than 0.03 eV lower.", "With r²SCAN+rVV10, VASP also relaxed the states that are stable or nearly so in a larger supercell, of 96 atoms whose images lie 14.1 Å apart, and corrected them likewise. That changed their energies by +0.05 eV at +2, +0.06 eV at +1 and +0.01 eV at 0. In that cell they and the perfect crystal were last relaxed with four k-points in place of one, which by itself changed their energies by up to 0.04 eV. HSE06 wasn't run in that cell, and its energies at those charges are given the same changes. Any other charge takes the change of the nearest one that was repeated.", "As the Fermi level rises through the gap, the defect's charge goes from +1 to 0. (+1/0) lies 0.56 eV above the valence-band top and 1.02 eV below the conduction-band bottom. No negative state was found to be stable in the gap.", "Counting from the valence-band top, the study from r²SCAN+rVV10's energies, in the same gap, has (+2/+1) at 0.05 eV; (+1/0) at 0.56 eV.", "At a charge of +1, with one unpaired electron and 47% of the atoms' spin on one Pd, it has 3 Se at 2.50 to 2.54 Å and 3 Cd at 2.80 to 2.86 Å. At a charge of 0, it has 3 Se at 2.58 to 2.68 Å and 3 Cd at 2.73 to 2.81 Å.", "The defect's own relaxation in HSE06 gained 0.04 eV at +4, 0.03 eV at +3, 0.01 eV at +2, 0.01 eV at +1 and 0.01 eV at 0.", "At a charge of +1 the defect can capture an electron from the conduction-band bottom, which frees 1.02 eV. The atoms then move, by 4.8 amu^½ Å in mass-weighted distance, and give 0.31 eV to phonons, so the emission peaks at 0.71 eV. Of that relaxation, 0.09 eV is the correction for the cell's size, mostly for the ions' polarisation beyond it. The motion and its forces are only those within the cell. By the forces that set off that motion, the phonons' mean energy is 19 meV, and so the Huang–Rhys factor is 17. That makes the band 0.18 eV wide at half its height in the cold, and 0.31 eV at 300 K. The two states' parabolas cross 0.40 eV up, which is the classical barrier to capture without light. Any error in HSE06's gap passes into these energies. Stiff modes rule the phonons' mean energy, so the Huang–Rhys factor is a lower bound. This isn't the light of a transition within Pd's own d or f shells, which wasn't calculated. This hybrid's light, as it's calculated here, wasn't checked against measurement.", "Where Pd has a partly filled d or f shell, its levels are less sure, since its starting structures and spins come from semilocal functionals, and a hybrid too can misplace such a shell. No run was made at a negative charge, since the search stops where PBEsol shows no level of the defect's own for more electrons, so such a state isn't ruled out."], "on DD-RSH-CAM": ["Our DFT code then relaxed the perfect cell and six of the defect's structures in DD-RSH-CAM, on the same lattice but without dispersion forces. The perfect cell's atoms hardly moved. The valence-band top and the gap of 2.10 eV are DD-RSH-CAM's by our DFT code for the crystal's own cell, whose atoms were relaxed likewise, but on a k-mesh and with its symmetry kept. That hardly changed the gap. DD-RSH-CAM's share of exact exchange falls from 100% at short range to 16% at long range, which is the inverse of the crystal's electronic permittivity, and is half way between at 0.4 Å.", "At each structure's end our DFT code searched for a lower electronic state, with the net spin free. The atoms were held in that search, so it can miss a state that is lower only once they have moved. For the states that count it found none more than 0.03 eV lower.", "With r²SCAN+rVV10, VASP also relaxed the states that are stable or nearly so in a larger supercell, of 96 atoms whose images lie 14.1 Å apart, and corrected them likewise. That changed their energies by +0.05 eV at +2, +0.06 eV at +1 and +0.01 eV at 0. In that cell they and the perfect crystal were last relaxed with four k-points in place of one, which by itself changed their energies by up to 0.04 eV. DD-RSH-CAM wasn't run in that cell, and its energies at those charges are given the same changes. Any other charge takes the change of the nearest one that was repeated.", "As the Fermi level rises through the gap, the defect's charge goes from +2 to +1, then 0. (+2/+1) lies 0.28 eV above the valence-band top and 1.82 eV below the conduction-band bottom. (+1/0) lies 0.90 eV above the valence-band top and 1.20 eV below the conduction-band bottom. No negative state was found to be stable in the gap.", "Counting from the valence-band top, the study from r²SCAN+rVV10's energies, in HSE06's gap of 1.6 eV, has (+2/+1) at 0.05 eV; (+1/0) at 0.56 eV. That puts (+2/+1) 1.53 eV and (+1/0) 1.03 eV below HSE06's conduction-band bottom.", "At a charge of +2, with two unpaired electrons and 54% of the atoms' spin on one Pd, it has 6 Se at 2.75 to 2.97 Å and 3 Cd at 3.02 Å. At a charge of +1, with one unpaired electron and 60% of the atoms' spin on one Pd, it has 3 Se at 2.51 to 2.54 Å and 3 Cd at 2.82 to 2.88 Å. At a charge of 0, it has 3 Se at 2.58 to 2.68 Å and 3 Cd at 2.73 to 2.82 Å.", "The defect's own relaxation in DD-RSH-CAM gained 0.05 eV at +4, 0.05 eV at +3, 0.03 eV at +2, 0.03 eV at +1 and 0.01 eV at 0.", "At a charge of +1 the defect can capture an electron from the conduction-band bottom, which frees 1.20 eV. The atoms then move, by 4.9 amu^½ Å in mass-weighted distance, and give 0.35 eV to phonons, so the emission peaks at 0.85 eV. Of that relaxation, 0.10 eV is the correction for the cell's size, mostly for the ions' polarisation beyond it. The motion and its forces are only those within the cell. By the forces that set off that motion, the phonons' mean energy is 18 meV, and so the Huang–Rhys factor is 19. That makes the band 0.19 eV wide at half its height in the cold, and 0.32 eV at 300 K. The two states' parabolas cross 0.51 eV up, which is the classical barrier to capture without light. Any error in DD-RSH-CAM's gap passes into these energies. Stiff modes rule the phonons' mean energy, so the Huang–Rhys factor is a lower bound. This isn't the light of a transition within Pd's own d or f shells, which wasn't calculated. This hybrid's light, as it's calculated here, wasn't checked against measurement.", "Where Pd has a partly filled d or f shell, its levels are less sure, since its starting structures and spins come from semilocal functionals, and a hybrid too can misplace such a shell. No run was made at a negative charge, since the search stops where PBEsol shows no level of the defect's own for more electrons, so such a state isn't ruled out. That near the valence-band top, and at so high a charge, (+2/+1) may not lie in the gap at all, given the error of the correction for the cell's size."]}, "run_times": ["HSE06 single point, with a search for lower states, in our DFT code, 2 runs (48 to 49 atoms): 249 to 310 s each on 8 vCPUs (AMD EPYC, Intel Xeon).", "HSE06 relaxation, with a search for lower states, in our DFT code, 7 runs (48 to 49 atoms): 175 to 1,281 s each on 8 vCPUs (AMD EPYC, Intel Xeon).", "HSE06 band edges of the host in our DFT code (4 atoms): 23 s on 16 vCPUs (Intel Xeon).", "HSE06 relaxation of the host's own cell in our DFT code (4 atoms): 55 s on 8 vCPUs (Intel Xeon).", "DD-RSH-CAM single point, with a search for lower states, in our DFT code, 2 runs (48 to 49 atoms): 258 to 1,063 s each on 8 vCPUs (AMD EPYC, Intel Xeon).", "DD-RSH-CAM relaxation, with a search for lower states, in our DFT code, 7 runs (48 to 49 atoms): 172 to 3,309 s each on 8 vCPUs (AMD EPYC, Intel Xeon).", "DD-RSH-CAM band edges of the host in our DFT code (4 atoms): 14 s on 16 vCPUs (AMD EPYC).", "DD-RSH-CAM relaxation of the host's own cell in our DFT code (4 atoms): 51 s on 8 vCPUs (Intel Xeon).", "HSE06 single point of a reference in our DFT code (1 atoms): 12 s on 8 vCPUs (AMD EPYC).", "r²SCAN+rVV10 single point, with a search for lower states, in our DFT code, 4 runs (48 to 49 atoms): 43 to 286 s each on 8 vCPUs (AMD EPYC, Intel Xeon).", "r²SCAN+rVV10 single point of a reference in our DFT code (1 atoms): 4 s on 8 vCPUs (AMD EPYC).", "G₀W₀ of the host in our DFT code (4 atoms): 16 s on 16 vCPUs (AMD EPYC).", "G₀W₀ of a doped supercell in our DFT code (49 atoms): 78 s on 16 vCPUs (Intel Xeon)."]}